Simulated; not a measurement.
{"formula": "Hf3Si2", "space_group": "P4/mbm", "property": "surface energy and work function", "of": {"face": "(1 0 0)", "termination": "half a plane of Hf, with Si at 0.86 Å beneath it as cut"}, "method": {"name": "r²SCAN on a slab", "program": "dft", "known_error": "In our r²SCAN tests, work functions were 0.2 eV too low on average and up to 0.7 (37 faces of 16 crystals), and five elements' mean surface energies within 21% of measurement; compounds' are untested."}, "notes": ["The surface stress is rough: in our test on one face of a metal, it went from 0.8 to 1.9 N/m with the mesh and the thickness.", "The cut leaves half of one plane on each side, and a face that ends in a whole plane can have very different values.", "The cut breaks 27.3 Hf–Hf (3.17 to 3.66 Å), 23.4 Hf–Si (2.77 to 2.79 Å) and 3.9 Si–Si (2.45 Å) bonds per nm², for the two new faces together.", "The slab is bare and stoichiometric. A learned potential (PET-OMat) chose its cut and starting positions, from which r²SCAN relaxed it. A reconstruction may have been missed, and no other thickness was tried.", "The values leave out spin–orbit coupling."], "values": {"surface_energy_J_per_m2": 2.32, "work_function_eV": 3.75, "tensile_surface_stress_averaged_over_directions_N_per_m": 1.7, "outer_atoms_move_out_from_slab_middle_A": {"Hf": -0.14}}, "structure": {"cell": {"a": 7.001, "c": 3.659}, "sites": [["Hf", "2a", 0, 0, 0], ["Hf", "4h", 0.1731, 0.6731, 0.5], ["Si", "4g", 0.3765, 0.8765, 0]], "relaxed_in": "r²SCAN", "starting_structure": "a calculated one from the Materials Project", "slab": {"atoms": 40, "thickness_A": 14.0, "surface_cell": {"a": 3.66, "b": 14.0, "gamma": 90.0}}}, "ground_state": {"method": "r²SCAN", "program": "dft", "energy_above_hull_meV_per_atom": 0, "magnetic_order": "none"}, "notes_on_the_results": {"notes": ["Another cut of this face gives 2.32 J/m², as the mean of its two sides."]}, "run_times": {"this_property": ["The learned potential PET-OMat, screening and relaxations of candidate slabs, 4 runs (at most 112 atoms): from 29 s (1 face) to 2.1 min (11 faces) on 16 vCPUs, summing to 4.1 min.", "r²SCAN relaxation in a fixed cell, 5 runs (cell with vacuum): from 2.4 min (20 atoms, 60 k-points, 4 steps) to 48 min (60 atoms, 20 k-points, 5 steps) on 16 vCPUs, summing to 75 min.", "r²SCAN single point, 10 runs: from 16 s (10 atoms, 1,200 k-points) to 11 min (60 atoms, 48 k-points, cell with vacuum) on 16 vCPUs (AMD EPYC), summing to 22 min.", "Together these used 27 vCPU-hours.", "These runs were for 5 cuts of its faces together."]}}